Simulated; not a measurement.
{"formula": "LaCu2Ag", "space_group": "Cmcm", "property": "Bader charges", "method": {"name": "r²SCAN, with Bader's analysis of the density", "program": "our DFT code", "known_error": "In our tests on over 100 crystals, our DFT code's and VASP's mean charges of an element differed by 0.01 e in the median, and by about 0.3 e at most, in perchlorates, where our DFT code's match a calculation with all the electrons."}, "notes": ["Sites are numbered by element in the order of the structure's list, and are given only where an element's atoms differ by 0.05 e or more.", "A Bader charge is not an oxidation state: in a salt it's usually smaller, and in an alloy it also counts how the atoms share the space.", "Our own script averages the atoms' charges, and gives any maximum of the density on a bond between two like atoms of a non-metal or metalloid to those atoms.", "Electrons between the atoms, as in an electride, count as an atom's unless the density has a maximum there."], "caution": "The crystal's structure or ground state is in some doubt; see the notes after the results.", "values": {"mean_charges_e": {"La": 1.53, "Cu": -0.41, "Ag": -0.71}, "charges_of_unlike_sites_e": {"Cu1": -0.47, "Cu2": -0.35}, "mean_basin_volumes_Å3": {"La": 23.0, "Cu": 15.9, "Ag": 26.2}}, "structure": {"cell": {"a": 4.055, "b": 18.549, "c": 4.308}, "sites": [["La", "4c", 0, 0.1203, 0.25], ["Cu", "4c", 0, 0.3161, 0.25], ["Cu", "4c", 0, 0.7478, 0.25], ["Ag", "4c", 0, 0.4558, 0.25]], "relaxed_in": "r²SCAN", "starting_structure": "a calculated one from the Alexandria database"}, "ground_state": {"method": "r²SCAN", "program": "our DFT code", "energy_above_hull_meV_per_atom": 41, "magnetic_order": "none"}, "notes_on_the_results": {"notes": ["The remaining notes are on the crystal's structure and ground state.", "The crystal's relaxation moved far from the starting structure.", "The crystal's relaxation began in space group P2_1/m with 8 atoms in the primitive cell, and ended within 0.03 Å of the higher symmetry of space group Cmcm."]}, "run_times": {"this_property": ["Our DFT code, r²SCAN single point with Bader charges (8 atoms, 540 k-points): 19 s on 16 vCPUs (AMD EPYC)."]}}